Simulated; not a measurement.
{"formula": "BiNiTe", "space_group": "P2_13", "property": "relaxed structure and formation energy", "method": {"name": "r²SCAN", "program": "dft", "known_error": "On compounds other than oxides and halides in our tests, it missed measured formation enthalpies by 0.06 eV per atom and volumes by 1.6% on average. Its competing phases and elements may have used any of our builds. Put on one zero, their energies agreed within 0.13 meV per atom in nine of ten, but about one magnetic run in fifty ended in another state."}, "notes": ["A learned potential took the relaxation's first steps, and DFT finished it. No distortion of lower symmetry was looked for, except any that an order of spins or orbitals brings, so the crystal may be unstable against one.", "The values with spin–orbit coupling rest on a further run, with no atom moved. All the others leave it out. In our tests on four compounds of Pb, formation energies lay 0.12 eV per atom below measured enthalpies on average without the coupling, and 0.03 below with it.", "The hull is built from a list of measured and predicted phases of these elements, in the same method. Most of those were relaxed by a learned potential and then loosely by DFT, which in a few left the potential's cell as it was.", "In our tests the cohesive energies of 22 transition metals missed by 0.4 eV per atom on average, and a compound carries its elements' errors in proportion.", "Without spin–orbit coupling, which lowers free atoms of Tl, Pb, Bi and Po, the cohesive energy is too high.", "The states at the Fermi level are averaged over about 0.1 eV."], "structure": {"cell": {"a": 6.468}, "sites": [["Bi", "4a", 0.3642, 0.3642, 0.3642], ["Ni", "4a", 0.0082, 0.0082, 0.0082], ["Te", "4a", 0.6308, 0.6308, 0.6308]], "relaxed_in": "r²SCAN", "before_relaxation": {"source": "a calculated one from the Alexandria database", "space_group": "P2_13", "cell": {"a": 6.499}, "sites": [["Bi", "4a", 0.3634, 0.3634, 0.3634], ["Ni", "4a", 0.0091, 0.0091, 0.0091], ["Te", "4a", 0.6319, 0.6319, 0.6319]]}}, "values": {"formation_energy_eV_per_atom": -0.139, "energy_above_hull_meV_per_atom": 18, "cohesive_energy_eV_per_atom": 3.21, "band_gap_eV": 0.0, "states_at_fermi_level_per_eV_per_atom": 0.55, "unenhanced_sommerfeld_coefficient_mJ_per_K2_per_mol_of_atoms": 1.29, "density_g_per_cm3": 9.7, "volume_Å3_per_atom": 22.55, "magnetic_order": "none", "formation_energy_with_spin_orbit_eV_per_atom": -0.105, "band_gap_with_spin_orbit_eV": 0.0, "states_at_fermi_level_with_spin_orbit_per_eV_per_atom": 0.59, "dimensions_of_bonding": 3, "is_polar": false, "nearest_neighbours_Å": {"Ni–Te": 2.62, "Bi–Ni": 2.71}, "neighbours": {"Bi": "3 Ni at 2.71 Å and 7 Te (1 at 2.99, 3 at 3.54 and 3 at 3.60 Å)", "Ni": "3 Te at 2.62 Å and 3 Bi at 2.71 Å", "Te": "3 Ni at 2.62 Å and 7 Bi (1 at 2.99, 3 at 3.54 and 3 at 3.60 Å)"}, "shortest_distances_of_other_pairs_Å": {"Bi–Bi": 3.97}, "lowest_mixture_of_other_formulas": [{"formula": "Bi4Te3", "space_group": "R-3m", "share_of_atoms": 0.389, "formation_energy_eV_per_atom": -0.198, "structure_is_from": "the Materials Project"}, {"formula": "Ni", "share_of_atoms": 0.333}, {"formula": "Bi2Te3", "space_group": "R-3m", "share_of_atoms": 0.278, "formation_energy_eV_per_atom": -0.271, "structure_is_from": "the Materials Project"}], "energy_above_that_mixture_meV_per_atom": 13}, "notes_on_the_results": {"notes": ["Through its 7 Te, Bi shares faces with 6 Bi and 1 Ni, edges with 6 Bi and 6 Ni, and corners with 12 Bi and 6 Ni. Through its 3 Te, Ni shares a face with 1 Bi, edges with 6 Bi, and corners with 6 Bi and 6 Ni (Ni–Te–Ni 118°).", "The formation energy is relative to rhombohedral Bi, ferromagnetic fcc Ni and trigonal Te.", "The crystal lies 18 meV per atom above another structure of this formula, one from OQMD in space group Pmn2_1. That structure has a formation energy of −0.157 eV per atom and 23.3 Å³ per atom, and is listed with 6 atoms in its primitive cell. On its own mesh of k-points, that structure's gap is zero in r²SCAN.", "The relaxed crystal is itself among the listed phases, one built by analogy.", "No lower state came from starting with parallel or opposed spins. The first, coarse run had moments, which died in the relaxation."]}, "run_times": {"relaxation_and_ground_state": ["The learned potential PET-OMat, first guess at the structure, which DFT may not use (12 atoms): 9 s on 4 vCPUs (AMD EPYC).", "r²SCAN single point, 6 runs (12 atoms): from 17 s (32 k-points, spin-polarised) to 67 s (432 k-points) on 4 vCPUs (Intel Xeon), summing to 3.5 min.", "r²SCAN single point, 5 runs (spin-polarised, light settings): from 21 s (12 atoms, 128 k-points) to 48 s (24 atoms, 64 k-points) on 16 vCPUs, summing to 2.5 min.", "r²SCAN relaxation, 2 runs (12 atoms, 128 k-points, spin-polarised, 5 steps): 11 to 16 s each on 16 vCPUs.", "r²SCAN single point with band energies (12 atoms, 250 k-points, bands at 58 k-points): 16 s on 16 vCPUs (Intel Xeon).", "r²SCAN single point with density of states (12 atoms, 5×5×5 k-mesh, 10×10×10 k-mesh for the density of states): 16 s on 16 vCPUs (Intel Xeon).", "r²SCAN+SOC single point with density of states (12 atoms, 5×5×5 k-mesh, 10×10×10 k-mesh for the density of states): 42 s on 16 vCPUs (Intel Xeon).", "Together these used 83 vCPU-minutes."]}}